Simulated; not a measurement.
{"formula": "MnFe7", "space_group": "I4/mmm", "property": "Bader charges", "method": {"name": "r²SCAN, with Bader's analysis of the density", "program": "our DFT code", "known_error": "In our tests on over 100 crystals, our DFT code's and VASP's mean charges of an element differed by 0.01 e in the median, and by about 0.3 e at most, in perchlorates, where our DFT code's match a calculation with all the electrons."}, "notes": ["A Bader charge is not an oxidation state: in a salt it's usually smaller, and in an alloy it also counts how the atoms share the space.", "Our own script averages the atoms' charges, and gives any maximum of the density on a bond between two like atoms of a non-metal or metalloid to those atoms.", "Electrons between the atoms, as in an electride, count as an atom's unless the density has a maximum there.", "The remaining notes are on the crystal's structure and ground state.", "r²SCAN puts the magnetic metals Cr, Fe and Co too low in energy beside many of their compounds, so one that has been made can seem unstable, most of all where that element is among its competing phases.", "r²SCAN can give a metal moments that are too large, or that the real one lacks, and can choose the wrong order."], "structure": {"cell": {"a": 4.098, "c": 11.614}, "sites": [["Mn", "2a", 0, 0, 0], ["Fe", "2b", 0, 0, 0.5], ["Fe", "4e", 0, 0, 0.2483], ["Fe", "8g", 0, 0.5, 0.1295]], "relaxed_in": "r²SCAN", "starting_structure": "a calculated one from the Alexandria database"}, "values": {"mean_charges_e": {"Mn": 0.28, "Fe": -0.04}, "mean_basin_volumes_Å3": {"Mn": 11.8, "Fe": 12.2}}, "ground_state": {"method": "r²SCAN", "program": "our DFT code", "energy_above_hull_meV_per_atom": 59, "magnetic_order": "ferromagnetic"}, "run_times": {"this_property": ["Our DFT code, r²SCAN single point with Bader charges (8 atoms, 864 k-points, spin-polarised): 75 s on 4 vCPUs (AMD EPYC)."]}}